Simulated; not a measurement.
{"formula": "Mg4Rh2Ag", "space_group": "R-3m", "property": "orbital make-up of the electronic states", "method": {"name": "r²SCAN, with Löwdin's projections of the states", "program": "our DFT code", "known_error": "In our tests on 61 crystals, our DFT code and VASP agreed within 0.05 eV on a centre and 1 point on a share nine times in ten, but another choice of orbitals often changes a share by 10 to 60% of itself, and typically moves a centre by 0.1 eV, or by 0.3 for an early metal's d and 0.7 for a metal's p."}, "notes": ["Our DFT code projects the states on free atoms' orbitals, made orthogonal by Löwdin's method, and our own script averages over energy, so counts and shares are approximate.", "A shell's centre is the mean energy of the middle 80% of its filled states, over all its element's atoms, and its marks are the means around their 10% and 90% points. Its count includes its share of the bonds, so a formally empty shell has one too.", "Energies are from the Fermi level, and states are counted down to −12 eV. A shell may have gaps between its marks, so its centre is a mean and needn't be a level. Weight in a distant band can pull a mark far out, and the centre too.", "Densities of states are of both spins, and are converged to about 5%, except beside narrow peaks and in dips. Those at the Fermi level are averaged over about 0.1 eV, so beside a steep edge they take in its tail."], "caution": "Some of these results are doubtful; see the notes after them.", "structure": {"cell": {"a": 4.492, "c": 20.917}, "sites": [["Mg", "6c", 0, 0, 0.1326], ["Mg", "6c", 0, 0, 0.3899], ["Rh", "6c", 0, 0, 0.2604], ["Ag", "3a", 0, 0, 0]], "relaxed_in": "r²SCAN", "starting_structure": "a calculated one from the Alexandria database"}, "values": {"filled_shells": {"Rh 4d": {"electrons_per_atom": 9.1, "centre_eV": -1.81, "lower_mark_eV": -3.1, "upper_mark_eV": -1.1}, "Ag 4d": {"electrons_per_atom": 9.9, "centre_eV": -5.26, "lower_mark_eV": -5.6, "upper_mark_eV": -3.9}}, "states_at_the_fermi_level_per_eV_per_atom": 0.33, "mean_states_per_eV_per_atom_in_ranges_from_the_fermi_level": {"−1.5 to 0 eV": 0.79, "−0.3 to 0 eV": 0.29, "0 to 0.3 eV": 0.33, "0 to 1.5 eV": 0.34}, "shares_at_the_fermi_level_percent": {"Rh 4d": 29, "Ag 4d": 2, "the rest": 69}, "states_at_the_fermi_level_per_eV_per_atom_of_its_element": {"Rh 4d": 0.33, "Ag 4d": 0.043}}, "ground_state": {"method": "r²SCAN", "program": "our DFT code", "energy_above_hull_meV_per_atom": 86, "magnetic_order": "none"}, "notes_on_the_results": {"notes": ["Within 1.5 eV of the Fermi level the density of states, per eV and atom and averaged over about 0.1 eV, is highest (2.12) at the lower end of that range. Within 1.5 eV of the Fermi level it is lowest (0.25) at the upper end of that range.", "The rest of the states lies in shells that aren't named, such as most elements' outer s, or in no orbital, as between the atoms. At the Fermi level it is so large that the named shells are a poor description. Most metals' empty p shells aren't projected on, so their neighbours' counts and shares take in part of that weight."]}, "run_times": {"this_property": ["Our DFT code, r²SCAN single point with density of states (7 atoms, 9×9×9 k-mesh, 17×17×17 k-mesh for the density of states): 18 s on 16 vCPUs (AMD EPYC)."]}}